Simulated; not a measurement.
{"formula": "C8H26O4Pt2", "space_group": "P-1", "property": "band gap", "method": {"name": "HSE06, without phonons or spin–orbit coupling, but for the values that name the coupling", "program": "dft", "known_error": "In our tests on crystals of molecules or rare-gas atoms, HSE06's gap was 2 to 4.6 eV narrower than our G₀W₀'s and 3.8 narrower than one measured band gap, though 0.3 above one edge of absorption."}, "notes": ["If this gap lies between the filled and the empty d levels of Pt, excitations within that shell can absorb light far below it.", "HSE06's band edges were sought on its k-mesh, at points where the ground state's bands lie at or near their edges, and where its own levels pointed to a narrower gap. So a place that symmetry doesn't fix is usually taken from those bands, and is only rough.", "The change that spin–orbit coupling makes to the gap is from HSE06 made self-consistent with it.", "Coordinates of k are in the reciprocal axes of the conventional cell."], "values": {"band_gap_eV": 4.75, "gap_type": "indirect, but nearly direct", "valence_top_at": "zone-boundary point k = (0.5, 0, 0.5)", "conduction_bottom_at": "zone-boundary point k = (0.5, 0, 0)", "least_direct_gap_eV": 4.77, "least_direct_gap_at": "near k = (0.53, 0.06, 0.25)", "band_gap_with_spin_orbit_eV": 4.7, "least_direct_gap_with_spin_orbit_eV": 4.72}, "structure": {"cell": {"a": 8.752, "b": 9.046, "c": 9.615, "alpha": 72.05, "beta": 63.39, "gamma": 81.18}, "sites": [["Pt", "2i", 0.0336, 0.0503, 0.1358], ["Pt", "2i", 0.2287, 0.2414, 0.7503], ["H", "2i", 0.0418, 0.2058, 0.516], ["H", "2i", 0.0395, 0.6759, 0.005], ["H", "2i", -0.0295, 0.3736, 0.588], ["H", "2i", 0.0784, 0.9482, 0.5636], ["H", "2i", 0.1001, 0.76, 0.6846], ["H", "2i", 0.0908, 0.5095, 0.7027], ["H", "2i", 0.1762, 0.7741, 0.3514], ["H", "2i", 0.1769, 0.3941, 0.2582], ["H", "2i", 0.1523, 0.4229, 0.0211], ["H", "2i", 0.2141, 0.0509, 0.2927], ["H", "2i", 0.246, 0.4852, 0.5112], ["H", "2i", 0.2475, 0.9082, 0.6246], ["H", "2i", 0.2969, 0.1844, 0.0967], ["H", "2i", 0.3378, 0.8186, 0.8018], ["H", "2i", 0.2848, 0.5734, 0.1647], ["H", "2i", 0.3354, -0.0189, 0.1192], ["H", "2i", 0.3041, 0.1758, 0.4807], ["H", "2i", 0.3116, 0.5357, 0.6407], ["H", "2i", 0.3851, 0.4074, 0.0967], ["H", "2i", 0.2933, 0.7984, 0.0055], ["H", "2i", 0.4145, 0.3754, 0.8242], ["H", "2i", 0.4415, 0.9395, 0.8466], ["H", "2i", 0.4641, 0.2973, 0.45], ["H", "2i", 0.4617, 0.0975, 0.5546], ["H", "2i", 0.4786, 0.1771, 0.8331], ["H", "2i", 0.4535, 0.6796, 0.3565], ["C", "2i", 0.0448, 0.7519, 0.3793], ["C", "2i", 0.1146, 0.8843, 0.6609], ["C", "2i", 0.243, 0.0697, 0.1657], ["C", "2i", 0.2205, 0.4685, 0.6371], ["C", "2i", 0.2625, 0.4692, 0.1427], ["C", "2i", 0.3217, 0.882, 0.8878], ["C", "2i", 0.3812, 0.1995, 0.5345], ["C", "2i", 0.4413, 0.2841, 0.7632], ["O", "2i", -0.0093, 0.18, 0.7567], ["O", "2i", 0.068, 0.2731, 0.9952], ["O", "2i", 0.1903, 0.5158, 0.0294], ["O", "2i", 0.1859, 0.9937, 0.9004]], "relaxed_in": "r²SCAN+rVV10", "starting_structure": "a measured one from the Crystallography Open Database"}, "ground_state": {"method": "r²SCAN+rVV10", "program": "dft", "energy_above_hull_meV_per_atom": 181, "band_gap_eV": 3.42, "band_gap_with_spin_orbit_eV": 3.36, "magnetic_order": "none"}, "notes_on_the_results": {"notes": ["The remaining notes are on the crystal's structure and ground state.", "Its volume ends 5% smaller than in the measured structure from which it began. The calculation leaves out thermal and zero-point expansion."]}, "run_times": {"this_property": ["HSE06 single point with band energies, 2 runs (80 atoms, 8 k-points): 39 s (bands at 5 k-points) and 41 s (bands at 3 k-points) on 32 vCPUs (Intel Xeon).", "HSE06+SOC single point with band energies (80 atoms, 8 k-points, bands at 3 k-points): 4.0 min on 32 vCPUs (Intel Xeon).", "Together these used 2.8 vCPU-hours."]}}